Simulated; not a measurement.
{"formula": "C4H10TeS2Br4", "space_group": "P1", "property": "band gap", "method": {"name": "HSE06, without phonons or spin–orbit coupling, but for the values that name the coupling", "program": "dft", "known_error": ""}, "notes": ["HSE06's band edges were sought on its k-mesh, at points where the ground state's bands lie at or near their edges, and where its own levels pointed to a narrower gap. So a place that symmetry doesn't fix is usually taken from those bands, and is only rough.", "The change that spin–orbit coupling makes to the gap is from HSE06 made self-consistent with it.", "Coordinates of k are in the reciprocal axes of the conventional cell."], "structure": {"cell": {"a": 7.064, "b": 7.54, "c": 7.618, "alpha": 110.96, "beta": 112.87, "gamma": 98.33}, "sites": [["C", "1a", 0, 0, 0], ["C", "1a", 0.1259, 0.9148, 0.8885], ["C", "1a", 0.4201, 0.2791, 0.0008], ["C", "1a", 0.593, 0.7304, 0.6525], ["H", "1a", 0.0339, 0.7623, 0.7596], ["H", "1a", 0.084, 0.1579, 0.1169], ["H", "1a", 0.2734, 0.9076, 1.0039], ["H", "1a", 0.3526, 0.3643, 0.0954], ["H", "1a", 0.4318, 0.7168, 0.5395], ["H", "1a", 0.4874, 0.3692, 0.9412], ["H", "1a", 0.5473, 0.2351, 0.0949], ["H", "1a", 0.5784, 0.6564, 0.7485], ["H", "1a", 0.6769, 0.6647, 0.5661], ["H", "1a", 0.9746, 0.9163, 0.0849], ["Te", "1a", 0.8439, 0.1786, 0.6132], ["S", "1a", 0.2144, 0.0555, 0.7687], ["S", "1a", 0.733, 0.9941, 0.8302], ["Br", "1a", 0.45, 0.2064, 0.485], ["Br", "1a", 0.7028, 0.8249, 0.2659], ["Br", "1a", 0.9909, 0.4003, 0.4543], ["Br", "1a", 0.9936, 0.4983, 0.997]], "relaxed_in": "r²SCAN+rVV10", "starting_structure": "a measured one from the Crystallography Open Database"}, "values": {"band_gap_eV": 2.93, "gap_type": "indirect", "valence_top_at": "near k = (0.28, 0, −0.54)", "conduction_bottom_at": "zone-boundary point k = (0, 0.5, 0)", "least_direct_gap_eV": 2.99, "least_direct_gap_at": "zone-boundary point k = (0, 0, 0.5)", "band_gap_with_spin_orbit_eV": 2.64, "least_direct_gap_with_spin_orbit_eV": 2.74}, "ground_state": {"method": "r²SCAN+rVV10", "program": "dft", "energy_above_hull_meV_per_atom": 15, "band_gap_eV": 2.46, "band_gap_with_spin_orbit_eV": 2.2, "magnetic_order": "none"}, "run_times": {"this_property": ["HSE06 single point with band energies, 2 runs (21 atoms): 29 s (18 k-points, bands at 4 k-points) and 33 s (36 k-points, bands at 8 k-points) on 16 vCPUs (AMD EPYC).", "HSE06+SOC single point with band energies (21 atoms, 18 k-points, bands at 4 k-points): 2.2 min on 16 vCPUs (AMD EPYC).", "Together these used 52 vCPU-minutes."]}}